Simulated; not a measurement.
{"formula": "Ba2SrSeO6", "space_group": "Fm-3m", "property": "point defect", "of": {"defect": "interstitial Ba"}, "method": {"name": "DD-RSH-CAM supercell at one k-point, with the atoms held where r²SCAN left them after a search in PBEsol, and corrected for its size", "program": "VASP 6.6.1, with our DFT code for the band gap and the permittivities, and pydefect 0.10.1 for the correction"}, "notes": ["Only its likeliest places were calculated, so a lower one may have been missed. Only the nearest neighbours are listed, so longer bonds may be left out.", "In our tests on nine oxides of Zn, Cd or main-group metals, DD-RSH-CAM's gap was always wider than the measured one, by 0.7 eV on average. So this gap may be too wide, and levels may lie nearer one edge or both than is given.", "The remaining notes are on the crystal's structure and ground state.", "The gap in r²SCAN is typically 20 to 30% too narrow, by our tests."], "caution": "Some of these results are doubtful; see the notes after them.", "structure": {"cell": {"a": 8.379}, "sites": [["Ba", "8c", 0.25, 0.25, 0.25], ["Sr", "4a", 0, 0, 0], ["Se", "4b", 0.5, 0.5, 0.5], ["O", "24e", 0.2838, 0, 0]], "relaxed_in": "r²SCAN", "starting_structure": "a calculated one from the Materials Project"}, "values": {"host_band_gap_eV": 6.25, "stable_charges": [2, 0], "further_charges_may_be_stable": true, "transition_levels": [{"charges": "+2/0", "above_valence_band_eV": 3.41, "below_conduction_band_eV": 2.84}]}, "ground_state": {"method": "r²SCAN", "program": "our DFT code", "energy_above_hull_meV_per_atom": 0, "magnetic_order": "none"}, "notes_on_the_results": {"notes": ["Charges from +2 to 0 were calculated, in a supercell of 60 atoms whose images lie 10.3 Å apart. There, at one mean-value k-point, away from Γ, VASP relaxed 25 defect structures with PBEsol, and then, with r²SCAN, the best at each charge that the defect held. A relaxation stops, often at its first step in the second functional, once it is predicted to gain under 4 meV more in the first or 8 meV in the second, and that gain is counted. One that runs out of steps may have up to 50 meV left. The size correction (after Kumagai and Oba) uses a static permittivity of 16.8.", "VASP then ran DD-RSH-CAM on three of the defect's structures and on the perfect cell, with the atoms held. Those are the states that were stable in r²SCAN or might become so, and the hybrid hasn't tested any other charge. The valence-band top is the perfect cell's highest level, moved by r²SCAN's step from its k-point to the true top, and the gap of 6.2 eV is DD-RSH-CAM's by our DFT code. DD-RSH-CAM's share of exact exchange falls from 100% at short range to 26% at long range, which is the inverse of the crystal's electronic permittivity, and is half way between at 0.3 Å.", "As the Fermi level rises through the gap, the defect's charge goes from +2 to 0. (+2/0) lies 3.41 eV above the valence-band top and 2.84 eV below the conduction-band bottom. It takes more than one electron at once (negative U), and there the charge +1 lies 0.51 eV higher. No negative state was found to be stable in the gap.", "At a charge of +2, it has 5 O at 2.39 to 2.63 Å, and one Sr atom has moved 3.3 Å away from it. At a charge of 0, it has 5 O at 2.39 to 2.66 Å, and one Sr atom has moved 3.3 Å away from it.", "At a charge of 0, DD-RSH-CAM leaves a force of 1.9 eV/Å, net of any in the perfect cell, on an atom, so that state might gain up to some tenths of an eV by relaxing.", "Where this defect's charge is +2 or +1, an atom has left its site, or a carrier lies some way off, so the defect has no clear centre. The size correction's point charge is then put at whichever of several places, among the defect's parts, makes the correction largest. One point charge describes so extended a defect only roughly, so those energies and their levels are less sure.", "No run was made at a negative charge, since the search stops where PBEsol shows no level of the defect's own for more electrons, so such a state isn't ruled out. At charges of +2 and 0, eleven of the structures began with this Ba exchanged with a nearby Sr or Se. Low-lying results were relaxed at neighbouring charges too. At least one of those runs didn't settle, or rearranged the whole cell, and is left out. The promising ones were relaxed with r²SCAN too, and were to count only where they lay over 0.05 eV below the best other structure. In VASP's runs with r²SCAN, those led to a lower structure than the rest of the search did, by 0.67 eV at +2, 1.04 eV at +1 and 1.10 eV at 0. At +2, +1 and 0 this Ba has taken the place of one Sr, and lies 0.27 to 0.31 Å from that site. So the defect is there really Ba on Sr's site, with an interstitial Sr 3.09 to 3.15 Å away. At +2 that Sr has 5 O at 2.27 to 2.44 Å. No barrier between the forms was calculated, so a higher one may persist, with other levels. Once this Ba has the site of one Sr or Se, and that atom lies about 4.0 Å away or more, the two are taken as separate defects, and aren't counted here. Those may together cost less."], "on_the_method": {"known_error": "This sort of defect wasn't checked systematically, but donors' levels deeper than 0.1 eV were 0.4 eV from measured ones on average, and anion vacancies' 0.2 eV."}}, "run_times": {"this_property": ["Our DFT code, r²SCAN DFPT permittivity and Born charges with their ground state (10 atoms, 4×4×4 k-mesh, further k-points of its own for the field's response): 16 s on 4 vCPUs (Intel Xeon Platinum 8375C).", "Our DFT code, RPA@r²SCAN dielectric matrix at one q-point with its ground state (10 atoms, 4 k-points, 1,320 empty bands, 150 eV screening cutoff): 18 s on 16 vCPUs (Intel Xeon).", "Our DFT code, DD-RSH-CAM single point (10 atoms, 4×4×4 k-mesh): 21 s on 16 vCPUs (Intel Xeon).", "Our DFT code, DD-RSH-CAM's screened stand-in single point with band energies (10 atoms, 4×4×4 k-mesh, bands at 1 k-point): 27 s on 16 vCPUs (Intel Xeon).", "Our DFT code, r²SCAN single point (10 atoms, 4×4×4 k-mesh): 4 s on 4 vCPUs (AMD EPYC 9R45).", "Our DFT code, HSE06 single point with band energies (10 atoms, 4×4×4 k-mesh, bands at 1 k-point): 20 s on 16 vCPUs (Intel Xeon).", "Our DFT code, r²SCAN single point with band energies (10 atoms, 5×5×5 k-mesh, bands at 4 k-points): 9 s on 4 vCPUs (Intel Xeon).", "Our DFT code, r²SCAN DFPT Γ-point phonons, permittivity and Born charges with their ground state (10 atoms, 4×4×4 k-mesh, further k-points of its own for the field's response): 54 s on 4 vCPUs (Intel Xeon Platinum 8488C).", "pydefect, finite-size charge corrections, 20 runs: 1 to 4 s each on 4 vCPUs, summing to 47 s.", "Its runs, timed or not, include those on the perfect crystal, and the semilocal search for the defect's structures."]}}